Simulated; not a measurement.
{"formula": "Na3IrH6", "space_group": "Pnma", "property": "electronic permittivity and Born charges", "method": {"name": "HSE06 perturbation theory, with the ions held, on the structure from r²SCAN", "program": "dft", "known_error": "In our tests of HSE06 on 19 crystals without moments, the electronic permittivity was typically 2% from the measured one, and at worst 35% too low."}, "notes": ["The indices and the reflectance, at normal incidence, hold well below the gap and above the vibrations, and the polarisability is by Clausius and Mossotti's relation. A single permittivity is a mean over directions, and the single index and the reflectance follow from the mean electronic permittivity. The principal indices are listed lowest first, and the birefringence is their spread.", "Tensors have x along a and y in the plane of a and b, and a Born tensor is that of the atom at its site's listed position, with a row for each direction of the field. An element's sites are numbered in the structure's order.", "The structure's stability wasn't tested in HSE06.", "The values leave out spin–orbit coupling.", "The remaining notes are on the crystal's structure and ground state.", "The gap in r²SCAN is typically 20 to 30% too narrow, by our tests.", "With spin–orbit coupling a gap in r²SCAN is usually too narrow, so it needn't be nearer the real one than the gap without."], "structure": {"cell": {"a": 9.28, "b": 5.207, "c": 9.539}, "sites": [["Na", "4c", 0.0447, 0.25, 0.1279], ["Na", "4c", 0.2209, 0.25, 0.7489], ["Na", "4c", 0.3965, 0.25, 0.033], ["Ir", "4c", 0.2212, 0.25, 0.4004], ["H", "4c", 0.1245, 0.25, 0.5463], ["H", "4c", 0.3131, 0.25, 0.2504], ["H", "8d", 0.1084, 0.0293, 0.3373], ["H", "8d", 0.1693, 0.5219, 0.965]], "relaxed_in": "r²SCAN", "starting_structure": "a calculated one from the Materials Project"}, "values": {"electronic_permittivity": 3.08, "refractive_index": 1.76, "principal_refractive_indices": [1.743, 1.755, 1.77], "birefringence": 0.027, "reflectance_below_the_gap": 0.075, "electronic_polarisability_Å3_per_formula_unit": 11.3, "electronic_permittivity_tensor": [[3.08, 0, 0], [0, 3.13, 0], [0, 0, 3.04]], "born_charges_e": [{"site": "Na1", "mean": 1.08, "tensor": [[1.29, 0, 0.01], [0, 0.85, 0], [0.05, 0, 1.1]]}, {"site": "Na2", "mean": 1.02, "tensor": [[0.71, 0, 0.1], [0, 1.22, 0], [0.17, 0, 1.14]]}, {"site": "Na3", "mean": 1.01, "tensor": [[1.06, 0, 0.08], [0, 1.09, 0], [0.08, 0, 0.89]]}, {"site": "Ir", "mean": -1.12, "tensor": [[-1.02, 0, 0.01], [0, -1.07, 0], [-0.05, 0, -1.28]]}, {"site": "H1", "mean": -0.31, "tensor": [[-0.29, 0, 0.59], [0, 0.08, 0], [0.55, 0, -0.74]]}, {"site": "H2", "mean": -0.33, "tensor": [[-0.25, 0, 0.58], [0, 0.11, 0], [0.56, 0, -0.85]]}, {"site": "H3", "mean": -0.32, "tensor": [[-0.37, -0.5, -0.27], [-0.54, -0.53, -0.33], [-0.25, -0.27, -0.05]]}, {"site": "H4", "mean": -0.36, "tensor": [[-0.38, -0.51, 0.27], [-0.59, -0.62, 0.36], [0.27, 0.32, -0.08]]}]}, "ground_state": {"method": "r²SCAN", "program": "dft", "energy_above_hull_meV_per_atom": 0, "magnetic_order": "none"}, "run_times": {"this_property": ["HSE06 single point (40 atoms, 8 k-points): 25 s on 16 vCPUs (Intel Xeon).", "HSE06 DFPT permittivity and Born charges with their ground state (40 atoms, 8 k-points, further k-points of its own for the field's response): 2.6 min on 16 vCPUs (Intel Xeon).", "Together these used 49 vCPU-minutes."]}}